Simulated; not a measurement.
{"film": "Ru", "face": "Ru(0001)", "precursor": "Ru(CH2CHCH2)2(cod)", "co_reactants": ["CH3CH2I", "H2"], "abbreviations": {"cod": "1,5-cyclooctadiene, C8H12"}, "about": "A calculated cycle of thermal atomic layer deposition (ALD), in growth on one face of the film itself, so it says nothing of nucleation on another material. Its values are calculated, and use a measurement only where they say so. The precursor and the process may never have been tried, and volatility wasn't calculated. * marks an adsorbed species, (g) a gas and (s) a solid. Formulas show which atoms are joined, and no multiple bonds.", "caveat": "In rev-vdW-DF2's tests of this slab with Cl, CO and an adatom, a finer k-mesh than the energies' moved an energy of adsorption by up to 0.01 eV (0.5%), a wider cell (where the site was the same) by 0.01 eV (0.6%), and more held layers by 0.07 eV (3.3%), where the percentages are of those energies' mean size.", "series": ["Thermal ALD on Ru(0001) with CH3CH2I and then H2, in which the metal's precursor changes", "Thermal ALD on Ru(0001) from Ru(CH2CHCH2)2(cod), in which the co-reactant changes", "Thermal ALD from Ru(CH2CHCH2)2(cod) and CH3CH2I and then H2, in which the film or its face changes"], "conditions": "Ru(CH2CHCH2)2(cod) at 10 Pa for 2 s, then CH3CH2I at 100 Pa for 10 s, then H2 at 100 Pa for 10 s, each followed by 5 s in vacuum.", "method": {"slab": "The slab was cut from the crystal at rev-vdW-DF2's lattice (a = 2.711, c = 4.276 Å), and is 6.4 Å thick, with its lowest 50% of atoms held.", "dft": "Plane-wave PAW DFT in our DFT code. Each adsorbed fragment and each step was calculated alone on a slab about 11 to 14 Å wide. Learned potentials proposed poses and paths, and rev-vdW-DF2 gave the structures and the adsorbates' harmonic vibrations. r²SCAN+rVV10, optB88-vdW and RPBE are single points on those. optB88-vdW is close kin to rev-vdW-DF2, so their agreement shows little. RPBE has no dispersion, and can leave a molecule unbound on those structures, which acts as a false barrier to its landing, so its kinetics means little for bulky precursors.", "network": "The steps were listed by rule: the loss of each ligand, the scissions of small fragments, chosen transfers of H and of ligands, and the ways to volatile products. A step outside that list may be faster. A metal complex or silane that any of our cycles doses is taken only in the pose in which it lands, even where a step makes it on the face. Some have a form that is lower by 0.2 to about 2 eV, so such a step can be far too slow. A larger ligand breaks down only by the one or two routes that a rough search with the learned potential PET-MAD found easiest, and takes H in one order. That choice matters: for one Ru precursor, adding other cycles' carbon fragments cut the growth 7 to 600 times, and the precursor's own deposition thousands of times.", "rates": "Harmonic transition-state theory, on the adsorbates' own modes less a saddle's lowest, with those under 50 cm⁻¹ raised to that, and ideal gases with their full entropy. There's no tunnelling, and equivalent paths count once. Diffusion and a molecule's landing in its adsorbed state are assumed to have no barrier. An atom joins or leaves a solid, with no barrier, as a bare adatom. On a flat face a lone one usually lies well above the solid, so the last ligand may leave more easily at a real step or island. A metal atom can also do so with one of the face's O, as at a kink, and in a further run with one halogen. Either can give etching, which may or may not be real. Where DFT's layers of a compound film's own elements, or of Al or Zn, gather into islands, atoms also pass straight between those and the solids, which can speed etching as well as growth, though a step's values are a lone adatom's. Other atoms first have to leave theirs.", "simulation": "Our own mean-field rate equations, with 15 sites a nm² and nothing fitted to measurements, ran from the clean face for up to 100 cycles. Residues can go on building up for thousands, so even a growth that isn't marked as still changing may later fall, or stop. By-products never return, one with a metal, Si or B but no C or H leaves no faster than its vapour pressure in that functional allows (where it isn't also a reactant, and the calculated solids and 100 Pa of O2 can make it up; RPBE's is often many powers of ten above the others', and can give false etching), and the face keeps its structure. In a cycle, residues stay on top and block the face, and a solid that their chemical potentials favour is only noted. The precursor was also run by itself, on the steps that all its cycles on this face share, and once more with its metal's carbides, nitrides, oxides and phosphides free to grow and one atomic layer of the film within reach. Any carbon of its own can also become graphite, with no barrier, in a third such run, and in no other. In those three its own O, and its N except on a nitride, are crowded as its other fragments are. No other solid has a surface of its own, so the model can miss the growth of an oxide that ends a real window. The cycles ended sooner only where they repeated exactly, or were very slow to integrate. Any others are marked as still changing if their deposit varied by over 5% plus 0.005 atoms a nm² in the last 30, unless they swing. A swing's mean can depend on the time steps. Bare foreign adatoms that are under 1e-20 a site name no solid, unless the face also holds islands of them, or bare carbon chains.", "crowding": "A fragment's binding weakens as in DFT's layers of it, or of one with the same two or more atoms other than H, and steeply beyond the densest, which a small cell can make too sharp for a large ligand. Any other, and NH3, is raised by the layer's spreading pressure times its van der Waals footprint, and if it's volatile by at most its binding. Any attraction in DFT's layers is left out, unless single atoms gather into islands. A gas with a calculated vapour pressure counts as volatile above 1e-4 Pa, a sharp switch that can itself start or stop the growth. Only this cycle's own layers lend their curves, so another cycle on this face may crowd the same fragment differently. A molecule that may lie on top of the layer takes almost no room, so one that evaporates slowly can pile up past a layer. A metal complex's saddle is raised as its reactants are, and any other by the mean of its two sides. There are no hydrogen bonds between unlike species, so NH3 and H2O are hindered too much. In 5678 of our rev-vdW-DF2 calculations of a fragment or a saddle in a layer of another, made after this rule was chosen, the mean rise was 0.52 eV, and 0.80 eV by this rule, whose mean error was 0.50 eV (77% of the rises' mean size). 40% of those layers were of O, CO, Cl or F, and 75% on pure metals. A full layer can jam, since a step's products need their whole size in it, which can give a false lack of growth. Growth can be very sensitive to those sizes: making one residue 7% smaller cut one cycle's a hundredfold, and giving fragments that differ only in H their own sizes, in place of one, moved some onsets by over 200 K, in several functionals alike. The model also assumes that H crowds only H, that bare metal atoms crowd only each other, that a co-reactant's own O, N, halogen, Si, B, Al or Zn species crowd only each other (but for O beside a halide or oxide precursor), and that all the rest crowd each other. In DFT's layers those groups do crowd each other. The assumption stands in for a real layer's defects and for reactions on top of it, so the groups' amounts can add up to more than a real face holds. One further run has a single group. Where a layer was calculated in two cells, and its lone fragment binds more strongly in the wider one than in the narrower, that gain is left out, as is any smaller repulsion."}, "checks_against_measurements": ["This model missed our pass mark against published processes (70% of each outcome right, and temperatures within 50 K, better than guessing their median and 75% in order). So did an earlier version, whose cases guided its changes. It ran at its own doses, on flat faces, and is fitted to no case, but wasn't built blind to any. Growth counted, self-limited or not, at any temperature that the paper tried, unless one foreign solid stayed favoured. The figures are rev-vdW-DF2's. Its new cases are too few for a pass. Of 6 processes that grew the metal, it grew it in 3, but all of those are just old cases with one more dose. In 6 that grew an oxide or a nitride, it grew no metal, but nothing else either. For 7 precursors, its temperatures of decomposition were a mean 219 K from the published ones (42% of the absolute temperature; +162 K with its sign), or 120 K (23%; +40 K) if their carbon can become graphite, against 85 K for guessing their median. Many of the published ones are only upper bounds, and one is disputed. On the old cases, which are no test of the changes, it grew the metal in 19 of the 24 that did (RPBE in 4, and rev-vdW-DF2 in 2 if every adsorbate crowds every other), and wrongly in 3 of the 11 that didn't. It was off by 78 K (16%; +58 K) in 18 lowest reported temperatures of growth, against 47 K for guessing, and by 267 K (50%; +255 K) in 8 of decomposition, or 126 K (24%; +37 K) with graphite, against 86 K. Temperatures outside 50 to 650 °C count as those ends, and without graphite 9 of the 15 precursors didn't decompose below 650 °C. Most of the processes that grew the metal burn the ligands of Ru, Rh or Ir, and none confirms the model's growth from a chloride, or of a silicide or an aluminide.", "Against the tabulated enthalpies of 26 whole reactions of 12 precursors (halides, carbonyls and RuO₄), for each molecule of precursor, the mean absolute error was 1.57 eV (47% of the mean size) in rev-vdW-DF2, 1.59 (47%) in r²SCAN+rVV10, 1.94 (57%) in optB88-vdW and 1.76 (52%) in RPBE. Every one was too far uphill in every method, so the methods' spread doesn't show this error. VASP repeated three of them in all but RPBE, and was a further 0.05 to 0.36 eV uphill (2% to 13% of the error). In rev-vdW-DF2, 93 differences between them of over 0.3 eV (5.1 on average) were 15% off, and 95% had the right sign. So rev-vdW-DF2 missed our pass mark (0.5 eV and 15%). For 3 that burn two precursors' ligands, the mean absolute error was 5.53 eV (8.9% of the mean size) in rev-vdW-DF2, 4.46 (7.1%) in r²SCAN+rVV10, 5.67 (9.1%) in optB88-vdW and 4.88 (7.8%) in RPBE. So rev-vdW-DF2 missed our pass mark (the same).", "Against 15 barriers of small molecules on Ru, Rh, Ir and NiAl, derived from measurements (three are those of functionals that match molecular beams, one of them RPBE), the mean absolute error was 0.41 eV (46% of the mean size) in rev-vdW-DF2, 0.50 (55%) in r²SCAN+rVV10, 0.35 (39%) in optB88-vdW and 0.16 (18%) in RPBE. On average rev-vdW-DF2 put the 7 from the gas 0.56 eV (77%) too low, the 5 splittings on the surface 0.29 eV (31%) too low and the 3 recombinations 0.28 eV (22%) too high. In rev-vdW-DF2, 29 differences between them of over 0.2 eV (0.87 on average) were 58% off, and 86% had the right sign. So rev-vdW-DF2 missed our pass mark (0.2 eV and 25%, with differences under 50% off and 85% right in sign). RPBE met it. Trends between faces are barely tested. No measured case had a halogen, a precursor or a large ligand, or was on Mo or a silicide.", "Against 9 binding energies of H, O and small molecules on Ru, Rh and Ir, derived from measurements, the mean absolute error was 0.33 eV (29% of the mean size) in rev-vdW-DF2, 0.49 (43%) in r²SCAN+rVV10, 0.33 (29%) in optB88-vdW and 0.29 (25%) in RPBE. In rev-vdW-DF2, all of them were too strong. RPBE's error is mostly that of NH₃ and two alkanes, which it binds too weakly or not at all. In rev-vdW-DF2, 7 differences between them of over 0.2 eV (0.61 on average) were 25% off, and 100% had the right sign. So rev-vdW-DF2 missed our pass mark (0.2 eV and 25%, with differences under 50% off and 85% right in sign). Trends between faces are barely tested. No measured case had a halogen, a precursor or a large ligand, or was on Mo or a compound."], "this_network": {"fragments": 83, "steps": {"with a saddle": 103, "with an estimated top": 7, "dropped, since a fragment of theirs falls apart by itself": 2}, "layers": 9}, "how_steps_are_given": "Each functional's list is the reaction energy and the barrier (electronic, in eV), and log10 of the rate constant per second at 200, 300 and 400 °C. All are for the bare face, and count from reactants that lie apart, so crowding changes them. A rate is the constant times each reactant's coverage, and a landing's is for one site at its dose's pressure. The bonds and the prefactor are rev-vdW-DF2's, and the prefactor goes with the electronic barrier at 300 °C. The lists of fastest steps rank only scissions, chosen transfers and desorption, and not additions or most other reverse steps, which may be faster.", "cycle": {"simulation": "rev-vdW-DF2's at 450 °C", "outcome": "self-limited growth, with solid C favoured", "its last cycle's balance for each Ru atom, to two figures, without traces but with side reactions, which an endless supply of gas can make huge": "Ru(CH2CHCH2)2(cod)(g) + 6.9 CH3CH2I(g) + 8.1 H2(g) → Ru(s) + 10 C2H4(g) + 0.12 C2H2(g) + 0.92 I2(g) + 6.7 CH4(g) + 4 HI(g) + 1.1 I(g)", "doubt": "For its gases to leave at 450 °C, the model's crowding has to weaken their binding: I's by at least 1.5 eV and I2's by at least 2.7 eV. On a real face they may stay, or react in another way.", "route": "One closed route along that cycle's net flows, for one unit of Ru. Others run beside it, so its net reaction needn't be the balance. On balance this route takes up no CH3CH2I.", "net": {"reaction": "Ru(CH2CHCH2)2(cod)(g) + 3 H2(g) → Ru(s) + 7 C2H4(g)", "electronic energy, and free energy at 200, 300 and 400 °C with each gas at 1 bar, in eV": {"rev-vdW-DF2": [1.89, -1.32, -2.01, -2.67], "r²SCAN+rVV10": [2.07, -1.13, -1.82, -2.48], "optB88-vdW": [1.71, -1.5, -2.18, -2.84], "RPBE": [-0.14, -3.35, -4.04, -4.7]}, "agreement": "The functionals agree on the sign at 300 °C, where they differ by up to 2.22 eV, or 88% of its mean size.", "by_other_methods": {"about": "Enthalpy at 298 K, partly from measurement. The gases and the solid's free atoms are in each method, in Gaussians, with rev-vdW-DF2's vibrations. The atoms condense by their elements' measured enthalpies of sublimation (CRC Handbook, 2000), and a compound forms from its elements in rev-vdW-DF2. It has no spin–orbit coupling, whose lowering of a heavy atom would put deposition further downhill. No rate or simulation uses it. Against the tabulated enthalpies of 12 reductions of gaseous halides and oxides by H₂, the mean absolute error was 0.46 eV (20% of the mean size) in ωB97M-V, 0.55 (23%) in ωB97M(2) and 0.35 (15%) in CCSD(T). So ωB97M-V missed our pass mark (0.5 eV and 15%). On the 26 reactions by which the slabs' methods were checked, the mean absolute error was 0.72 eV (21% of the mean size) in ωB97M-V, 0.85 (25%) in ωB97M(2) and 0.32 (9.4%) in CCSD(T). On the 3 that burn ligands, the mean absolute error was 1.68 eV (2.7% of the mean size) in ωB97M-V, 1.68 (2.7%) in ωB97M(2) and 0.32 (2.1%) in CCSD(T) (on the 1 that gave a value). No scored case had Rh or Ir.", "enthalpy_at_25_°C_eV": {"CCSD(T)": 1.61, "ωB97M-V": 1.08, "ωB97M(2)": 2.14}}}, "doses": [{"dose": "Ru(CH2CHCH2)2(cod)", "sum": "Ru(CH2CHCH2)2(cod)(g) + 2 C* → Ru(s) + 4 CCHCHC* + 7 H2(g)", "steps": [{"step": "Ru(CH2CHCH2)2(cod)(g) → Ru(CH2CHCH2)2(cod)*", "rev-vdW-DF2": [-1.47, 0.0, 3.7, 3.6, 3.6], "r²SCAN+rVV10": [-1.88, 0.0, 3.7, 3.6, 3.6], "optB88-vdW": [-1.45, 0.0, 3.7, 3.6, 3.6], "RPBE": [0.48, 0.48, -5.5, -4.6, -4.0]}, {"step": "Ru(CH2CHCH2)2(cod)* → Ru(CH2CHCH2)(CH2CHCH)(cod)* + H*", "rev-vdW-DF2": [-2.58, 0.21, 11.8, 12.0, 12.2], "r²SCAN+rVV10": [-2.92, 0.23, 11.6, 11.8, 12.0], "optB88-vdW": [-2.2, 0.25, 11.3, 11.6, 11.8], "RPBE": [-1.27, 0.24, 11.5, 11.7, 11.9], "bonds_at_the_saddle": "C–H 1.54 Å", "log10_prefactor": 13.8}, {"step": "Ru(CH2CHCH2)(CH2CHCH)(cod)* → Ru(CH2CHCH2)(cod)* + CH2CHCH*", "rev-vdW-DF2": [-0.14, 0.71, 6.0, 7.4, 8.3], "r²SCAN+rVV10": [-0.21, 0.73, 5.7, 7.2, 8.2], "optB88-vdW": [-0.05, 0.67, 6.4, 7.7, 8.6], "RPBE": [-0.31, 0.48, 8.5, 9.4, 10.1], "bonds_at_the_saddle": "Ru–C 2.96 Å", "log10_prefactor": 13.6}, {"step": "Ru(CH2CHCH2)(cod)* → Ru(cod)* + CH2CHCH2*", "rev-vdW-DF2": [-0.22, 0.23, 11.2, 11.7, 12.0], "r²SCAN+rVV10": [-0.25, 0.27, 10.8, 11.3, 11.7], "optB88-vdW": [-0.23, 0.16, 12.0, 12.3, 12.5], "RPBE": [-0.41, 0.08, 12.8, 13.0, 13.1], "bonds_at_the_saddle": "Ru–C 3.07 Å", "log10_prefactor": 13.7}, {"step": "Ru(cod)* → Ru(cyclo[CCH2CH2CHCHCH2CH2CH])* + H*", "rev-vdW-DF2": [-0.49, 0.21, 11.7, 11.9, 12.0], "r²SCAN+rVV10": [-0.56, 0.21, 11.7, 11.9, 12.0], "optB88-vdW": [-0.36, 0.32, 10.6, 11.0, 11.2], "RPBE": [-0.09, 0.35, 10.3, 10.7, 11.0], "bonds_at_the_saddle": "C–H 1.53 Å", "log10_prefactor": 13.7}, {"step": "Ru(cyclo[CCH2CH2CHCHCH2CH2CH])* → Ru* + cyclo[CCH2CH2CHCHCH2CH2CH]*", "note": "Its top isn't a converged saddle, but is held where a learned potential's was.", "rev-vdW-DF2": [-0.08, 1.02, 2.7, 4.5, 5.8], "r²SCAN+rVV10": [-0.18, 1.01, 2.8, 4.5, 5.8], "optB88-vdW": [0.08, 1.02, 2.7, 4.5, 5.8], "RPBE": [0.38, 1.38, -1.1, 1.3, 3.1], "log10_prefactor": 13.4}, {"step": "cyclo[CCH2CH2CHCHCH2CH2CH]* → cyclo[CCCH2CH2CHCHCH2CH2]* + H*", "rev-vdW-DF2": [-0.56, 0.07, 13.0, 13.1, 13.1], "r²SCAN+rVV10": [-0.59, 0.08, 13.0, 13.1, 13.1], "optB88-vdW": [-0.55, 0.08, 13.0, 13.1, 13.1], "RPBE": [-0.55, 0.06, 13.0, 13.1, 13.1], "bonds_at_the_saddle": "C–H 1.49 Å", "log10_prefactor": 13.7}, {"step": "cyclo[CCCH2CH2CHCHCH2CH2]* → cyclo[CCCH2CH2CHCHCH2CH]* + H*", "rev-vdW-DF2": [-0.34, 0.29, 11.2, 11.5, 11.8], "r²SCAN+rVV10": [-0.36, 0.3, 11.1, 11.4, 11.7], "optB88-vdW": [-0.2, 0.44, 9.6, 10.2, 10.7], "RPBE": [-0.14, 0.49, 9.1, 9.8, 10.3], "bonds_at_the_saddle": "C–H 1.57 Å", "log10_prefactor": 14.1}, {"step": "cyclo[CCCH2CH2CHCHCH2CH]* → cyclo[CCCH2CH2CCHCH2CH]* + H*", "rev-vdW-DF2": [-0.15, 0.31, 11.0, 11.4, 11.7], "r²SCAN+rVV10": [-0.15, 0.32, 10.8, 11.3, 11.6], "optB88-vdW": [-0.11, 0.34, 10.6, 11.1, 11.4], "RPBE": [-0.08, 0.37, 10.3, 10.9, 11.2], "bonds_at_the_saddle": "C–H 1.64 Å", "log10_prefactor": 14.1}, {"step": "cyclo[CCCH2CH2CCHCH2CH]* → cyclo[CCCH2CH2CCCH2CH]* + H*", "rev-vdW-DF2": [-0.38, 0.26, 11.3, 11.7, 11.9], "r²SCAN+rVV10": [-0.47, 0.22, 11.8, 12.1, 12.3], "optB88-vdW": [-0.32, 0.32, 10.7, 11.2, 11.5], "RPBE": [-0.32, 0.32, 10.8, 11.2, 11.5], "bonds_at_the_saddle": "C–H 1.50 Å", "log10_prefactor": 14.0}, {"step": "cyclo[CCCH2CH2CCCH2CH]* → CCH2CH2CCCH2CHC*", "rev-vdW-DF2": [-0.95, 0.44, 8.4, 9.2, 9.7], "r²SCAN+rVV10": [-1.05, 0.43, 8.5, 9.3, 9.8], "optB88-vdW": [-0.97, 0.46, 8.2, 9.0, 9.6], "RPBE": [-1.09, 0.41, 8.7, 9.4, 9.9], "bonds_at_the_saddle": "C–C 1.92 Å", "log10_prefactor": 13.0}, {"step": "CCH2CH2CCCH2CHC* → CCH2CH2CCCHCHC* + H*", "rev-vdW-DF2": [-0.16, 0.68, 7.8, 8.8, 9.5], "r²SCAN+rVV10": [-0.22, 0.69, 7.8, 8.8, 9.5], "optB88-vdW": [-0.06, 0.84, 6.2, 7.4, 8.4], "RPBE": [-0.02, 0.82, 6.4, 7.6, 8.5], "bonds_at_the_saddle": "C–H 1.55 Å", "log10_prefactor": 14.8}, {"step": "CCH2CH2CCCHCHC* → CCHCH2CCCHCHC* + H*", "rev-vdW-DF2": [-0.14, 0.5, 8.7, 9.5, 10.0], "r²SCAN+rVV10": [-0.2, 0.46, 9.1, 9.8, 10.3], "optB88-vdW": [-0.07, 0.58, 7.8, 8.8, 9.4], "RPBE": [0.02, 0.67, 6.9, 8.0, 8.7], "bonds_at_the_saddle": "C–H 1.56 Å", "log10_prefactor": 13.9}, {"step": "CCHCH2CCCHCHC* → CCH2CHC* + CCHCHC*", "rev-vdW-DF2": [-0.5, 0.86, 4.6, 6.2, 7.2], "r²SCAN+rVV10": [-0.59, 0.9, 4.2, 5.8, 6.9], "optB88-vdW": [-0.45, 0.92, 4.1, 5.7, 6.8], "RPBE": [-0.54, 0.88, 4.4, 6.0, 7.0], "bonds_at_the_saddle": "C–C 1.90 Å", "log10_prefactor": 13.7}, {"step": "CCH2CHC* → CCHCHC* + H*", "rev-vdW-DF2": [-0.41, 0.36, 10.3, 10.8, 11.1], "r²SCAN+rVV10": [-0.47, 0.34, 10.6, 11.0, 11.3], "optB88-vdW": [-0.33, 0.46, 9.3, 9.9, 10.4], "RPBE": [-0.29, 0.48, 9.1, 9.8, 10.3], "bonds_at_the_saddle": "C–H 1.50 Å", "log10_prefactor": 14.0}, {"step": "CH2CHCH2* → CH2CHCH* + H*", "rev-vdW-DF2": [-0.32, 0.31, 10.7, 11.1, 11.4], "r²SCAN+rVV10": [-0.4, 0.27, 11.1, 11.4, 11.7], "optB88-vdW": [-0.25, 0.38, 10.0, 10.5, 10.9], "RPBE": [-0.26, 0.36, 10.2, 10.7, 11.0], "bonds_at_the_saddle": "C–H 1.56 Å", "log10_prefactor": 13.8}, {"step": "CH2CHCH* → CH2CHC* + H*", "times": "2", "rev-vdW-DF2": [-0.35, 0.23, 11.4, 11.7, 11.9], "r²SCAN+rVV10": [-0.4, 0.23, 11.4, 11.7, 12.0], "optB88-vdW": [-0.33, 0.25, 11.2, 11.5, 11.8], "RPBE": [-0.34, 0.23, 11.4, 11.7, 11.9], "bonds_at_the_saddle": "C–H 1.57 Å", "log10_prefactor": 13.8}, {"step": "CH2CHC* → CHCHC* + H*", "times": "2", "rev-vdW-DF2": [-0.23, 0.33, 10.7, 11.1, 11.4], "r²SCAN+rVV10": [-0.26, 0.33, 10.7, 11.1, 11.4], "optB88-vdW": [-0.18, 0.38, 10.1, 10.7, 11.0], "RPBE": [-0.17, 0.38, 10.1, 10.7, 11.1], "bonds_at_the_saddle": "C–H 1.59 Å", "log10_prefactor": 14.0}, {"step": "CHCHC* + C* → CCHCHC*", "times": "2", "rev-vdW-DF2": [-0.28, 1.02, 2.0, 3.9, 5.3], "r²SCAN+rVV10": [-0.14, 1.16, 0.5, 2.7, 4.2], "optB88-vdW": [-0.3, 1.04, 1.8, 3.8, 5.1], "RPBE": [-0.34, 1.01, 2.1, 4.0, 5.4], "bonds_at_the_saddle": "C–C 2.00 Å", "log10_prefactor": 12.9}, {"step": "2 H* → H2*, with no saddle by assumption", "times": "7", "note": "Many starts of H2* fell apart as they relaxed on the learned potential PET-MAD, so the simulation lets it split and rejoin with no saddle, beside any path that has one. DFT didn't test that.", "reaction_energy_eV": {"rev-vdW-DF2": 0.71, "r²SCAN+rVV10": 0.77, "optB88-vdW": 0.67, "RPBE": 0.66}}, {"step": "H2* → H2(g)", "times": "7", "rev-vdW-DF2": [0.52, 0.52, 9.1, 9.9, 10.5], "r²SCAN+rVV10": [0.69, 0.69, 7.3, 8.5, 9.3], "optB88-vdW": [0.44, 0.44, 9.9, 10.6, 11.1], "RPBE": [0.28, 0.28, 11.6, 12.0, 12.3], "log10_prefactor": 14.5}, {"step": "Ru* → Ru(s)", "reaction_energy_eV": {"rev-vdW-DF2": -1.34, "r²SCAN+rVV10": -1.37, "optB88-vdW": -1.26, "RPBE": -1.24}}]}, {"dose": "H2", "sum": "4 CCHCHC* + 10 H2(g) → 7 C2H4(g) + 2 C*", "steps": [{"step": "CCHCHC* → CHCHC* + C*", "times": "4", "rev-vdW-DF2": [0.28, 1.3, -0.4, 1.9, 3.6], "r²SCAN+rVV10": [0.14, 1.3, -0.4, 2.0, 3.6], "optB88-vdW": [0.3, 1.33, -0.7, 1.7, 3.4], "RPBE": [0.34, 1.35, -1.0, 1.5, 3.2], "bonds_at_the_saddle": "C–C 2.00 Å", "log10_prefactor": 13.4}, {"step": "CHCHC* → CHC* + CH*", "times": "4", "rev-vdW-DF2": [-0.29, 0.89, 4.6, 6.2, 7.3], "r²SCAN+rVV10": [-0.38, 0.91, 4.4, 6.0, 7.2], "optB88-vdW": [-0.24, 0.96, 3.9, 5.6, 6.8], "RPBE": [-0.25, 0.94, 4.1, 5.8, 6.9], "bonds_at_the_saddle": "C–C 1.89 Å", "log10_prefactor": 14.0}, {"step": "H2(g) → H2*", "times": "10", "rev-vdW-DF2": [-0.52, 0.0, 5.8, 5.7, 5.7], "r²SCAN+rVV10": [-0.69, 0.0, 5.8, 5.7, 5.7], "optB88-vdW": [-0.44, 0.0, 5.8, 5.7, 5.7], "RPBE": [-0.28, 0.0, 5.8, 5.7, 5.7]}, {"step": "H2* → 2 H*, with no saddle by assumption", "times": "10", "note": "Many starts of H2* fell apart as they relaxed on the learned potential PET-MAD, so the simulation lets it split and rejoin with no saddle, beside any path that has one. DFT didn't test that.", "reaction_energy_eV": {"rev-vdW-DF2": -0.71, "r²SCAN+rVV10": -0.77, "optB88-vdW": -0.67, "RPBE": -0.66}}, {"step": "CH* → C* + H*", "rev-vdW-DF2": [0.05, 0.84, 5.2, 6.6, 7.6], "r²SCAN+rVV10": [-0.04, 0.82, 5.4, 6.8, 7.8], "optB88-vdW": [0.11, 0.9, 4.6, 6.1, 7.2], "RPBE": [0.12, 0.9, 4.7, 6.2, 7.2], "bonds_at_the_saddle": "C–H 1.62 Å", "log10_prefactor": 14.1}, {"step": "CH* + C* → CHC*", "times": "3", "rev-vdW-DF2": [0.3, 1.35, -1.4, 1.1, 2.9], "r²SCAN+rVV10": [0.41, 1.48, -2.8, 0.0, 1.9], "optB88-vdW": [0.32, 1.36, -1.5, 1.1, 2.8], "RPBE": [0.26, 1.31, -0.9, 1.5, 3.2], "bonds_at_the_saddle": "C–C 2.12 Å", "log10_prefactor": 13.0}, {"step": "CHC* + H* → CH2C*", "times": "7", "rev-vdW-DF2": [0.1, 0.9, 3.8, 5.4, 6.6], "r²SCAN+rVV10": [0.18, 0.94, 3.3, 5.1, 6.3], "optB88-vdW": [-0.03, 0.91, 3.7, 5.4, 6.6], "RPBE": [-0.05, 0.89, 3.9, 5.6, 6.8], "bonds_at_the_saddle": "C–H 1.48 Å", "log10_prefactor": 13.4}, {"step": "CH2C* + H* → CH2CH*", "times": "7", "rev-vdW-DF2": [0.52, 0.62, 6.5, 7.7, 8.5], "r²SCAN+rVV10": [0.57, 0.66, 6.1, 7.3, 8.2], "optB88-vdW": [0.5, 0.62, 6.5, 7.7, 8.5], "RPBE": [0.49, 0.6, 6.7, 7.8, 8.6], "bonds_at_the_saddle": "C–H 1.52 Å", "log10_prefactor": 13.1}, {"step": "CH2CH* + H* → C2H4*", "times": "7", "rev-vdW-DF2": [0.31, 0.59, 6.7, 7.9, 8.7], "r²SCAN+rVV10": [0.35, 0.62, 6.4, 7.6, 8.4], "optB88-vdW": [0.27, 0.59, 6.7, 7.9, 8.7], "RPBE": [0.28, 0.58, 6.8, 8.0, 8.7], "bonds_at_the_saddle": "C–H 1.57 Å", "log10_prefactor": 13.1}, {"step": "C2H4* → C2H4(g)", "times": "7", "rev-vdW-DF2": [1.45, 1.45, 1.4, 4.1, 6.0], "r²SCAN+rVV10": [1.72, 1.72, -1.5, 1.7, 3.9], "optB88-vdW": [1.28, 1.28, 3.3, 5.6, 7.3], "RPBE": [0.53, 0.53, 11.2, 12.2, 12.9], "log10_prefactor": 16.9}]}]}, "competing_reactions": {"fastest_steps_of_each_reactant_and_ligand": {"Ru(CH2CHCH2)2(cod)*": [{"step": "Ru(CH2CHCH2)2(cod)* → Ru(CH2CHCH2)(CH2CCH2)(cod)* + H*", "rev-vdW-DF2": [-2.12, 0.35, 11.9, 12.1, 12.3], "r²SCAN+rVV10": [-2.43, 0.32, 12.2, 12.4, 12.5], "optB88-vdW": [-1.65, 0.52, 10.1, 10.6, 11.0], "RPBE": [-0.76, 1.12, 3.8, 5.4, 6.5], "bonds_at_the_saddle": "C–H 1.38 Å", "log10_prefactor": 15.2}, {"step": "Ru(CH2CHCH2)2(cod)* → Ru(CH2CHCH2)(CH2CHCH)(cod)* + H*", "values": "as above"}, {"step": "Ru(CH2CHCH2)2(cod)* → Ru(CH2CHCH2)(cod)* + CH2CHCH2*", "note": "Its top isn't a converged saddle, but is held where a learned potential's was.", "rev-vdW-DF2": [-2.39, 0.43, 9.5, 10.2, 10.7], "r²SCAN+rVV10": [-2.73, 0.46, 9.3, 10.0, 10.5], "optB88-vdW": [-2.0, 0.44, 9.5, 10.2, 10.7], "RPBE": [-1.31, 0.44, 9.5, 10.2, 10.7], "log10_prefactor": 14.0}, {"step": "Ru(CH2CHCH2)2(cod)* → Ru(CH2CHCH2)2(cod)(g)", "rev-vdW-DF2": [1.47, 1.47, 1.4, 4.2, 6.1], "r²SCAN+rVV10": [1.88, 1.88, -3.0, 0.6, 3.0], "optB88-vdW": [1.45, 1.45, 1.6, 4.3, 6.2], "RPBE": [-0.48, 0.0, 13.0, 13.1, 13.1], "log10_prefactor": 17.1}], "CH3CH2I*": [{"step": "CH3CH2I* → C2H5* + I*", "note": "In DFT further bonds parted beyond its top.", "rev-vdW-DF2": [-1.63, 0.1, 12.6, 12.7, 12.8], "r²SCAN+rVV10": [-1.84, 0.13, 12.3, 12.5, 12.6], "optB88-vdW": [-1.51, 0.11, 12.5, 12.7, 12.7], "RPBE": [-1.32, 0.16, 12.0, 12.2, 12.4], "bonds_at_the_saddle": "C–I 2.59 Å", "log10_prefactor": 13.6}, {"step": "CH3CH2I* → C2H4* + H* + I*", "note": "In DFT further bonds parted beyond its top. No minimum was found for CH2CH2I*, whose pieces stand for it.", "rev-vdW-DF2": [-2.09, 0.1, 12.6, 12.7, 12.8], "r²SCAN+rVV10": [-2.39, 0.13, 12.3, 12.5, 12.6], "optB88-vdW": [-1.86, 0.11, 12.5, 12.6, 12.7], "RPBE": [-1.54, 0.17, 12.0, 12.2, 12.3], "bonds_at_the_saddle": "C–H 1.17 Å", "log10_prefactor": 13.6}, {"step": "CH3CH2I* → CH3CH2I(g)", "rev-vdW-DF2": [1.43, 1.43, 1.5, 4.0, 5.7], "r²SCAN+rVV10": [1.64, 1.64, -0.8, 2.1, 4.1], "optB88-vdW": [1.4, 1.4, 1.8, 4.3, 6.0], "RPBE": [0.44, 0.44, 12.0, 12.7, 13.1], "log10_prefactor": 16.6}], "H2*": [{"step": "H2* → 2 H*", "rev-vdW-DF2": [-0.71, 0.04, 13.0, 13.1, 13.1], "r²SCAN+rVV10": [-0.77, 0.02, 13.0, 13.1, 13.1], "optB88-vdW": [-0.67, 0.05, 13.0, 13.1, 13.1], "RPBE": [-0.66, 0.04, 13.0, 13.1, 13.1], "bonds_at_the_saddle": "H–H 1.18 Å", "log10_prefactor": 13.4}, {"step": "H2* → H2(g)", "values": "as above"}], "CH2CHCH2*": [{"step": "CH2CHCH2* → CH2CHCH* + H*", "values": "as above"}, {"step": "CH2CHCH2* → CH2CCH2* + H*", "rev-vdW-DF2": [-0.11, 0.4, 9.6, 10.3, 10.7], "r²SCAN+rVV10": [-0.1, 0.45, 9.2, 9.9, 10.4], "optB88-vdW": [-0.12, 0.36, 10.1, 10.7, 11.1], "RPBE": [-0.14, 0.32, 10.5, 11.0, 11.3], "bonds_at_the_saddle": "C–H 1.62 Å", "log10_prefactor": 13.8}], "cod*": [{"step": "cod* → cyclo[CCH2CH2CHCHCH2CH2CH]* + H*", "rev-vdW-DF2": [-0.43, 0.15, 12.5, 12.6, 12.7], "r²SCAN+rVV10": [-0.47, 0.15, 12.5, 12.6, 12.7], "optB88-vdW": [-0.38, 0.2, 12.0, 12.2, 12.4], "RPBE": [-0.34, 0.22, 11.8, 12.0, 12.2], "bonds_at_the_saddle": "C–H 1.54 Å", "log10_prefactor": 14.0}, {"step": "cod* → cod(g)", "rev-vdW-DF2": [2.36, 2.36, -7.3, -2.7, 0.5], "r²SCAN+rVV10": [2.85, 2.85, -12.5, -7.0, -3.1], "optB88-vdW": [2.04, 2.04, -3.9, 0.2, 3.0], "RPBE": [0.11, 0.11, 13.0, 13.1, 13.1], "log10_prefactor": 18.1}]}, "the_precursor_alone": {"about": "One dose and purge of the precursor on the clean face at 400 °C, in rev-vdW-DF2's simulation.", "gases_given_off_less_taken_up_per_nm2": {"H2(g)": 9.4, "Ru(CH2CHCH2)2(cod)(g)": -1.2}, "left_on_each_nm2": {"CCHCHC*": 4.4}, "one_of_its_routes": "Ru(CH2CHCH2)2(cod)(g) → Ru(s) + 7/2 CCHCHC* + 15/2 H2(g)", "steps": [{"step": "Ru(CH2CHCH2)2(cod)(g) → Ru(CH2CHCH2)2(cod)*", "values": "as above"}, {"step": "Ru(CH2CHCH2)2(cod)* → Ru(CH2CHCH2)(CH2CCH2)(cod)* + H*", "times": "1/2", "values": "as above"}, {"step": "Ru(CH2CHCH2)2(cod)* → Ru(CH2CHCH2)(CH2CHCH)(cod)* + H*", "times": "1/2", "values": "as above"}, {"step": "Ru(CH2CHCH2)(CH2CCH2)(cod)* → Ru(CH2CHCH2)(cod)* + CH2CCH2*", "times": "1/2", "rev-vdW-DF2": [-0.38, 0.45, 7.4, 8.4, 9.1], "r²SCAN+rVV10": [-0.39, 0.52, 6.7, 7.8, 8.6], "optB88-vdW": [-0.46, 0.32, 8.9, 9.6, 10.1], "RPBE": [-0.69, 0.3, 9.0, 9.7, 10.2], "bonds_at_the_saddle": "Ru–C 3.10 Å", "log10_prefactor": 12.4}, {"step": "Ru(CH2CHCH2)(CH2CHCH)(cod)* → Ru(CH2CHCH2)(cod)* + CH2CHCH*", "times": "1/2", "values": "as above"}, {"step": "Ru(CH2CHCH2)(cod)* → Ru(cod)* + CH2CHCH2*", "values": "as above"}, {"step": "Ru(cod)* → Ru(cyclo[CCH2CH2CHCHCH2CH2CH])* + H*", "values": "as above"}, {"step": "Ru(cyclo[CCH2CH2CHCHCH2CH2CH])* → Ru* + cyclo[CCH2CH2CHCHCH2CH2CH]*", "values": "as above"}, {"step": "cyclo[CCH2CH2CHCHCH2CH2CH]* → cyclo[CCCH2CH2CHCHCH2CH2]* + H*", "values": "as above"}, {"step": "cyclo[CCCH2CH2CHCHCH2CH2]* → cyclo[CCCH2CH2CHCHCH2CH]* + H*", "values": "as above"}, {"step": "cyclo[CCCH2CH2CHCHCH2CH]* → cyclo[CCCH2CH2CCHCH2CH]* + H*", "values": "as above"}, {"step": "cyclo[CCCH2CH2CCHCH2CH]* → cyclo[CCCH2CH2CCCH2CH]* + H*", "values": "as above"}, {"step": "cyclo[CCCH2CH2CCCH2CH]* → CCH2CH2CCCH2CHC*", "values": "as above"}, {"step": "CCH2CH2CCCH2CHC* → CCH2CH2CCCHCHC* + H*", "values": "as above"}, {"step": "CCH2CH2CCCHCHC* → CCHCH2CCCHCHC* + H*", "values": "as above"}, {"step": "CCHCH2CCCHCHC* → CCH2CHC* + CCHCHC*", "values": "as above"}, {"step": "CCH2CHC* → CCHCHC* + H*", "values": "as above"}, {"step": "CH2CHCH2* → CH2CHCH* + H*", "values": "as above"}, {"step": "CH2CCH2* → CH2CCH* + H*", "times": "1/2", "rev-vdW-DF2": [-0.5, 0.41, 9.6, 10.2, 10.7], "r²SCAN+rVV10": [-0.56, 0.44, 9.4, 10.0, 10.5], "optB88-vdW": [-0.38, 0.46, 9.1, 9.8, 10.3], "RPBE": [-0.44, 0.44, 9.3, 10.0, 10.4], "bonds_at_the_saddle": "C–H 1.62 Å", "log10_prefactor": 13.8}, {"step": "CH2CHCH* → CH2CHC* + H*", "times": "3/2", "values": "as above"}, {"step": "CH2CCH* → CH2C* + CH*", "times": "1/2", "rev-vdW-DF2": [-0.5, 0.78, 4.8, 6.2, 7.2], "r²SCAN+rVV10": [-0.6, 0.8, 4.5, 6.0, 7.0], "optB88-vdW": [-0.54, 0.76, 5.0, 6.4, 7.4], "RPBE": [-0.48, 0.77, 4.9, 6.3, 7.3], "bonds_at_the_saddle": "C–C 2.04 Å", "log10_prefactor": 13.1}, {"step": "CH2CHC* → CHCHC* + H*", "times": "3/2", "values": "as above"}, {"step": "CH2C* → CHC* + H*", "times": "1/2", "rev-vdW-DF2": [-0.1, 0.81, 6.2, 7.5, 8.4], "r²SCAN+rVV10": [-0.18, 0.77, 6.6, 7.8, 8.7], "optB88-vdW": [0.03, 0.94, 4.8, 6.3, 7.4], "RPBE": [0.05, 0.93, 4.9, 6.4, 7.4], "bonds_at_the_saddle": "C–H 1.48 Å", "log10_prefactor": 14.6}, {"step": "CHC* → CH* + C*", "times": "1/2", "rev-vdW-DF2": [-0.3, 1.04, 2.1, 3.9, 5.3], "r²SCAN+rVV10": [-0.41, 1.07, 1.8, 3.7, 5.1], "optB88-vdW": [-0.32, 1.03, 2.2, 4.0, 5.4], "RPBE": [-0.26, 1.05, 2.0, 3.9, 5.2], "bonds_at_the_saddle": "C–C 2.12 Å", "log10_prefactor": 13.1}, {"step": "CH* → C* + H*", "values": "as above"}, {"step": "CHCHC* + C* → CCHCHC*", "times": "3/2", "values": "as above"}, {"step": "2 H* → H2*, with no saddle by assumption", "times": "15/2", "values": "as above"}, {"step": "H2* → H2(g)", "times": "15/2", "values": "as above"}, {"step": "Ru* → Ru(s)", "values": "as above"}]}, "by_thermodynamics": {"about": "Each reactant's most favourable overall reaction by itself or with the film, whatever its rate, among the calculated solids and this network's gases, by rev-vdW-DF2's free energy at 300 °C.", "Ru(CH2CHCH2)2(cod)": {"reaction": "Ru(CH2CHCH2)2(cod)(g) → Ru(s) + 17/2 C(s) + 11/2 CH4(g)", "electronic energy, and free energy at 200, 300 and 400 °C with each gas at 1 bar, in eV": {"rev-vdW-DF2": [-6.22, -9.61, -10.24, -10.86], "r²SCAN+rVV10": [-6.38, -9.77, -10.4, -11.01], "optB88-vdW": [-6.31, -9.7, -10.33, -10.94], "RPBE": [-6.24, -9.63, -10.26, -10.87]}, "agreement": "The functionals agree on the sign at 300 °C, where they differ by up to 0.16 eV, or 2% of its mean size."}, "CH3CH2I": {"reaction": "CH3CH2I(g) → C(s) + CH4(g) + HI(g)", "electronic energy, and free energy at 200, 300 and 400 °C with each gas at 1 bar, in eV": {"rev-vdW-DF2": [-0.24, -0.93, -1.03, -1.14], "r²SCAN+rVV10": [-0.23, -0.91, -1.02, -1.12], "optB88-vdW": [-0.24, -0.92, -1.03, -1.14], "RPBE": [-0.18, -0.86, -0.97, -1.08]}, "agreement": "The functionals agree on the sign at 300 °C, where they differ by up to 0.06 eV, or 6% of its mean size."}, "H2": "none"}, "decomposition_in_the_gas": {"method": "Single points in Gaussian bases in our DFT code, on PBE0-D3(BJ) structures, for the single steps that a search with the learned potential OrbMol-v2 found likeliest. Saddles have transition-state theory's rates, and bonds that break without one a ceiling, from rejoining at every collision. The rates are for 10 Pa of the vapour in 100 Pa of N2, and are forward ones alone, so less is lost where the products rejoin. Surfaces, chains and routes of several steps aren't counted, and can be far faster. Against 5 measured rates of silanes' and aluminium alkyls' eliminations at high pressure, the rates were off by a mean factor of 18.1 in ωB97M-V, 19.8 in PBE0-D3(BJ) and 86.0 in r²SCAN-D4. As free-energy barriers, in ωB97M-V, 8 differences between them of over 0.2 eV (0.68 on average) were 29% off, and 100% had the right sign. So ωB97M-V missed our pass mark (tenfold, with differences under 50% off and 85% right in sign). No transition metal's rate was checked, nor the slowing at low pressure. These rates aren't in the simulation.", "Ru(CH2CHCH2)2(cod)": {"fastest_at_400_°C": "Ru(CH2CHCH2)2(cod) → Ru(CH2CHCH2)2 + cod", "doubts": ["A cyclic diene can pass its hydrogens to the metal and on to another ligand, or lose them as H2, in several steps, which the total lacks.", "Some of these results are doubtful; see the notes after them."], "log10 of a ceiling on the calculated channels' forward rate per second at 200, 300 and 400 °C": {"ωB97M-V": [-3.5, 0.9, 3.9], "PBE0-D3(BJ)": [-3.3, 1.1, 4.2], "r²SCAN-D4": [-2.5, 1.7, 4.6], "ωB97M(2)": [-7.9, -2.9, 0.6], "CCSD(T)": [-6.0, -1.3, 2.0]}, "notes_on_the_results": {"doubts": ["ωB97M-V's energy of Ru(CH2CHCH2)2(cod) → Ru(CH2CHCH2)2 + cod is 29 kJ/mol below CCSD(T)'s 273 (both electronic), so the main value is unsure.", "The energy of Ru(CH2CHCH2)2(cod) → Ru(CH2CHCH2)2 + cod by ωB97M(2) lies 37 kJ/mol outside the other functionals' 244 to 254 (all electronic). Either side may be wrong."]}}, "CH3CH2I": {"fastest_at_400_°C": "CH3CH2I → C2H5 + I", "log10 of a ceiling on the calculated channels' forward rate per second at 200, 300 and 400 °C": {"ωB97M-V": [-9.1, -5.1, -2.4], "PBE0-D3(BJ)": [-9.4, -5.3, -2.5], "r²SCAN-D4": [-8.0, -4.2, -1.5], "ωB97M(2)": [-10.2, -6.0, -3.1], "CCSD(T)": [-10.0, -5.8, -3.0]}}, "H2": {"fastest_at_400_°C": "H2 → 2 H", "log10 of a ceiling on the calculated channels' forward rate per second at 200, 300 and 400 °C": {"ωB97M-V": [-39.8, -31.6, -25.8], "PBE0-D3(BJ)": [-38.0, -30.1, -24.5], "r²SCAN-D4": [-39.4, -31.3, -25.6], "ωB97M(2)": [-39.8, -31.6, -25.8], "CCSD(T)": [-40.2, -31.9, -26.1]}}}}, "simulated_growth": {"about": "Simulated every 25 °C. Growth is the metal's atoms a nm² in the last cycle, and counts from 0.15. It's unlimited, as in chemical vapour deposition, if it's over 30 or if a dose of the precursor by itself still deposits over a quarter as much after 200 to 1,900 s of it, on the shared steps, which lack any traps or routes that this cycle's add. That deposit may then still be changing, by tenfold or more. What one reactant deposits otherwise is named at about that share, and etching is a net loss of the metal. Such rates assume an endless supply of gas. Self-limited growth needn't be saturated, since the cycle may clear the residues that stop a reactant by itself. A window is where growth is self-limited, the metal's share of the deposit is within 9 at.% of the film's, the precursor doesn't go on depositing with its residues, and no foreign solid is named. One is named only if it's favoured at the end of every dose (in unlimited growth, of the precursor's), among the elements and the incomplete set of compounds, nearly all binary, that were calculated. The face also has to hold over one atom a nm² of each of its foreign elements, even if only in whole ligands, so a solid may be favoured within a window too. Of several, the one that gains most for each of its atoms is named, though another may be more stable. All four functionals put every checked deposition from a halide, a carbonyl or RuO4 too far uphill, by about half of its enthalpy's mean size, so a lack of growth, or etching, may be false even where they agree.", "doubt": "The precursor's carbon has no sink in the model's main runs, so any that stays shuts the face, and limits the growth by assumption. A lack of deposition by the precursor alone, or a window's upper end, is therefore no sign that it's stable. In the other limit, if its carbon can also become graphite with no barrier, which may be too easy, the precursor alone first goes on depositing at 350 °C in rev-vdW-DF2. Only bare C atoms and chains become graphite, so any other fragments can jam the face, and delay that by over 100 K.", "rev-vdW-DF2": {"outcomes": {"50 to 425 °C": "no growth of Ru, with solid C favoured", "450 to 650 °C": "self-limited growth, with solid C favoured"}, "°C": [100, 150, 200, 250, 300, 350, 400], "Ru in a cycle": [0, 0, 0, 0, 0, 0, 0.075], "Ru from the precursor alone, with no sink for its carbon": [0, 0, 0, 0, 0, 0, 0], "Ru from the precursor alone, if its residues can form solids, and its carbon graphite, with no barrier": [0.02, 0, 0, 0, 0, 2.2, 2.2], "C left in broken ligands by its first dose": [15, 17, 17, 18, 18, 18, 18], "at_400_°C_where_the_cycles_give_no_growth": {"left_on_each_nm2": {"I*": 6.8, "CCHCHC*": 4.0, "C*": 0.35, "C2*": 0.063}, "most_limiting_step": "CH3* + H* → CH4*, in the dose and purge of H2. Its barrier on the bare face is 1.16 eV. Made ten times faster both ways, it raises the growth a few cycles later from 0.075 to 0.77, the most of 44 tried that pile up no residue. Over the last 20 of 200 more cycles the mean growth is 0.77 with that haste, and 0.075 without."}}, "r²SCAN+rVV10": {"outcomes": {"50 to 175 °C": "no growth of Ru, with solid C favoured", "200 to 300 °C": "no growth of Ru", "325 to 375 °C": "no growth of Ru, with solid C favoured", "400 to 650 °C": "self-limited growth, with solid C favoured"}, "°C": [100, 150, 200, 250, 300, 350, 400], "Ru in a cycle": [0, 0, 0, 0, 0, 0, 0.44], "Ru from the precursor alone, with no sink for its carbon": [0, 0, 0, 0, 0, 0, 0], "Ru from the precursor alone, if its residues can form solids, and its carbon graphite, with no barrier": [0.0094, 0, 0, 0, 0, 0, 2.2], "C left in broken ligands by its first dose": [15, 17, 17, 17, 18, 18, 18], "at_375_°C_where_the_cycles_give_no_growth": {"left_on_each_nm2": {"I*": 6.9, "CCHCHC*": 4.3}, "most_limiting_step": "CH3* + H* → CH4*, in the dose and purge of H2. Its barrier on the bare face is 1.28 eV. Made ten times faster both ways, it raises the growth a few cycles later from 0.0092 to 1.1, the most of 38 tried that pile up no residue. Over the last 20 of 200 more cycles the mean growth is 1.1 with that haste, and 0.0092 without."}}, "optB88-vdW": {"outcomes": {"50 to 375 °C": "no growth of Ru, with solid C favoured", "400 to 650 °C": "self-limited growth, with solid C favoured"}, "°C": [100, 150, 200, 250, 300, 350, 400], "Ru in a cycle": [0, 0, 0, 0, 0, 0.01, 0.17], "Ru from the precursor alone, with no sink for its carbon": [0, 0, 0, 0, 0, 0, 0], "Ru from the precursor alone, if its residues can form solids, and its carbon graphite, with no barrier": [0, 0, 0, 0, 0, 2.2, 2.3], "still_changing_in_the_last_cycle": "50 °C", "C left in broken ligands by its first dose": [16, 17, 17, 18, 18, 18, 18], "at_375_°C_where_the_cycles_give_no_growth": {"left_on_each_nm2": {"I*": 6.8, "CCHCHC*": 3.9, "C*": 0.45}, "most_limiting_step": "CH3* + H* → CH4*, in the dose and purge of H2. Its barrier on the bare face is 1.06 eV. Made ten times faster both ways, it raises the growth a few cycles later from 0.1 to 0.73, the most of 44 tried that pile up no residue. Over the last 20 of 200 more cycles the mean growth is 0.73 with that haste, and 0.1 without."}}, "RPBE": {"outcomes": {"50 to 625 °C": "no growth of Ru, with solid C favoured", "650 °C": "no growth of Ru"}, "°C": [100, 150, 200, 250, 300, 350, 400], "Ru in a cycle": [0, 0, 0, 0, 0, 0, 0], "Ru from the precursor alone, with no sink for its carbon": [0, 0, 0, 0, 0, 0, 0], "Ru from the precursor alone, if its residues can form solids, and its carbon graphite, with no barrier": [0, 0, 0, 0, 0, 0, 0], "C left in broken ligands by its first dose": [0, 0, 0, 0, 0, 0, 0], "at_400_°C_where_the_cycles_give_no_growth": {"left_on_each_nm2": {"I*": 4.4, "C*": 3.8}, "most_limiting_step": "Ru(CH2CHCH2)2(cod)* → Ru(CH2CHCH2)(CH2CHCH)(cod)* + H*, in the dose and purge of Ru(CH2CHCH2)2(cod). Its barrier on the bare face is 0.24 eV. Made ten times faster both ways, it raises the growth a few cycles later from 8.3e-05 to 0.00053, the most of 43 tried that pile up no residue. Over the last 20 of 200 more cycles the mean growth is 0.00053 with that haste, and 8.3e-05 without."}}, "rev-vdW-DF2, if every adsorbate crowds every other": {"50 to 525 °C": "no growth of Ru, with solid C favoured", "550 to 650 °C": "self-limited growth, with solid C favoured"}, "rev-vdW-DF2, if a metal atom can join or leave the film with one halogen, as at a kink": {"50 to 425 °C": "no growth of Ru, with solid C favoured", "450 to 650 °C": "self-limited growth, with solid C favoured"}}, "one_simulated_cycle": {"about": "Cycle 5 of rev-vdW-DF2's simulation at 450 °C, on each nm². Only the largest amounts are given.", "doses": [{"dose": "Ru(CH2CHCH2)2(cod)", "gases_given_off_less_taken_up": {"H2(g)": 0.98, "Ru(CH2CHCH2)2(cod)(g)": -0.17, "I(g)": 0.01}, "left_after_its_purge": {"I*": 6.1, "CCHCHC*": 4.4}}, {"dose": "CH3CH2I", "gases_given_off_less_taken_up": {"CH3CH2I(g)": -1.2, "C2H4(g)": 1.1, "H2(g)": 0.61, "I2(g)": 0.15, "I(g)": 0.15}, "left_after_its_purge": {"I*": 6.9, "CCHCHC*": 4.4}}, {"dose": "H2", "gases_given_off_less_taken_up": {"H2(g)": -3.0, "CH4(g)": 1.1, "HI(g)": 0.68, "C2H4(g)": 0.62, "I(g)": 0.025, "C2H2(g)": 0.021}, "left_after_its_purge": {"I*": 6.2, "CCHCHC*": 3.5, "C*": 0.72, "C2*": 0.24}}]}, "simulated_window_up_to_400_°C": {"rev-vdW-DF2": "none", "r²SCAN+rVV10": "none", "optB88-vdW": "none", "RPBE": "none", "agreement": "No functional has one.", "rev-vdW-DF2, if every adsorbate crowds every other": "none", "rev-vdW-DF2, if a metal atom can join or leave the film with one halogen, as at a kink": "none", "self-limited growth, without the window's other conditions": {"rev-vdW-DF2": "none", "r²SCAN+rVV10": "400 °C", "optB88-vdW": "400 °C", "RPBE": "none"}}}